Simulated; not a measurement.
{"material": "Ca₂N on GaN(0001)", "family": "contacts to nitride semiconductors", "design": {"semiconductor": "GaN", "face": "(0001)", "contact": "Ca2N"}, "name": "Ca₂N on GaN(0001)", "semiconductor": "GaN", "semiconductor_face": "(0001)", "contact": "Ca2N", "contact_structure": "relaxed from COD 2200084", "contact_space_group": "R-3m", "spin": "none, so any magnetic order is left out", "terminating_element": null, "segregated_element": null, "method": "Periodic cells of alternating semiconductor and contact, each with two interfaces and its own orientation of the contact, which takes the strain. The learned potential PET-MAD chose each cell's endings and arrangement. Our DFT code then relaxed all but the semiconductor's middle in r²SCAN (PAW, 480 eV). A barrier joins r²SCAN's Fermi level to the bulk's HSE06 band edges through the electrostatic potential in that middle, with spin–orbit coupling in the valence edge. It is the named face's, and the interface energy is the mean of that face's and the opposite one's. The interface energy is against the bulk semiconductor and the strained contact, whose strain energy is the learned potential's, at the chemical potentials given, which are in the middle of any range that is left free, and against the pure element for any added atoms. That with no reservoir has each cell at the potentials that favour it least, of those that the two crystals allow. A relaxation has settled once its forces are under 0.12 eV/Å and the next step promises under 0.03 eV, or once they are under 0.35 eV/Å and two steps have gained under 0.03 eV.", "check_against_measurements": {"summary": "This method failed its comparison with measurements on such contacts. Against published electron barriers of 13 contacts on GaN and AlN, it was 1.16 eV off (root mean square), though studies of n-type and p-type layers differ by more than that among themselves. Within one study, the difference between two contacts was 1.00 eV off, which is worse than the 0.42 eV of predicting none. AlGaN₂, BN, most compounds and interface energies are unchecked. That comparison came before the search was made to favour stoichiometric faces, and a rerun of most of its cases was still worse than predicting none. The calculated gaps of GaN and AlN are 3.15 and 5.61 eV, against a measured 3.43 (Liu et al., MRS Proceedings) and 6.02 (Physical Review B 82, 075208, 2010). So these values are this method's, and aren't known to be a real contact's.", "properties": {}}, "notes": ["on this polar face the barrier is rough, as the potential's slope in the semiconductor's middle is followed in a straight line to the face", "every interface is clean and at 0 K; the search lets the outer 3 to 4 Å of each crystal mix, which for a reactive metal can take up most or all of the contact, as that may be only 11 Å thick", "the search is short and can miss the lowest arrangement, and the barriers have no image lowering or band bending", "the k-mesh is shifted to leave out the zone's centre, so states at a band's very edge aren't sampled; a negative barrier means that the Fermi level lies in the band, and its size is rough", "VASP supplied the band edges' small steps from the k-mesh to the true extrema, and the spin–orbit shift", "the search could add or remove outer atoms, so the element that meets the contact needn't be the one that usually ends this face"], "caution": "Some of these results are doubtful; see the notes after them.", "electron_barrier_eV": 1.55, "hole_barrier_eV": 1.61, "hse06_band_gap_eV": 3.15, "interface_energy_J_per_m2": 1.13, "interface_energy_with_no_reservoir_J_per_m2": 1.2, "values_are": "means over the cells", "cells_without_a_result": 0, "barrier_standard_error_eV": 0.27, "barrier_standard_error_is": "from the 0.27 eV by which such a contact's cells usually scatter", "chemical_potentials_against_the_elements_eV": {"Ga": -0.65, "N": -0.65, "Ca": -1.02}, "cells": [{"contact_face": "(0001)", "contact_strains_percent": [2.5, 2.5], "area_angstrom2": 35.2, "formula": "Ca19Ga35N45", "electron_barrier_eV": 1.55, "hole_barrier_eV": 1.61, "interface_energy_J_per_m2": 1.13, "rough_electron_barrier_at_the_opposite_face_eV": 2.94, "depth_of_the_deepest_atom_whose_bonding_differs_from_the_bulks_angstrom": 5.2, "k_mesh": [6, 6, 1], "largest_force_eV_per_angstrom": 0.09, "relaxation_settled": true, "thickest_mixed_layer_angstrom": 1.7, "contact_atoms": 28, "contact_atoms_over_3.6_angstrom_from_the_semiconductors": 17, "structure_from_the_learned_potential": {"lattice_angstrom": [[6.377, 0.0, 0.0], [-3.188, 5.523, 0.0], [1.75, 0.012, 42.228]], "species": ["Ca", "Ca", "Ca", "N", "N", "N", "Ca", "Ca", "Ca", "N", "N", "N", "N", "Ga", "Ga", "Ga", "Ga", "N", "N", "N", "N", "Ga", "Ga", "Ga", "Ga", "N", "N", "N", "N", "Ga", "Ga", "Ga", "Ga", "N", "N", "N", "N", "Ga", "Ga", "Ga", "Ga", "N", "N", "N", "N", "Ga", "Ga", "Ga", "Ga", "N", "N", "N", "N", "Ga", "Ga", "Ga", "Ga", "N", "N", "N", "N", "Ga", "Ga", "Ga", "Ga", "Ga", "Ga", "N", "N", "Ga", "N", "Ga", "N", "Ca", "N", "Ga", "Ga", "N", "Ga", "N", "N", "Ca", "Ca", "Ca", "N", "N", "N", "Ca", "Ca", "Ca", "Ca", "Ca", "Ca", "N", "N", "N", "Ca", "Ca", "Ca"], "cartesian_positions_angstrom": [[1.094, 1.974, -15.227], [-2.069, 3.762, -15.222], [4.248, 0.078, -15.216], [2.133, 0.114, -14.201], [-1.035, 1.919, -14.197], [2.176, 3.786, -14.184], [0.034, 0.108, -12.9], [3.213, 1.941, -12.743], [0.026, 3.748, -12.585], [1.593, 2.745, -10.762], [4.772, 2.772, -10.757], [3.206, 0.004, -10.753], [0.003, 0.003, -10.59], [-0.008, 1.845, -10.075], [-1.59, 4.61, -10.074], [1.607, 4.595, -10.076], [3.19, 1.834, -10.004], [-0.001, 1.852, -8.086], [1.591, 4.595, -8.086], [-1.582, 4.602, -8.085], [3.19, 1.842, -8.062], [0.002, 0.002, -7.498], [0.006, 5.514, -7.465], [-1.586, 2.77, -7.465], [1.587, 2.765, -7.464], [0.001, 0.0, -5.513], [4.784, 2.762, -5.497], [0.002, 5.522, -5.497], [1.595, 2.761, -5.496], [1.599, 4.604, -4.88], [3.19, 1.841, -4.878], [-1.595, 4.605, -4.88], [0.001, 1.838, -4.88], [1.594, 4.602, -2.917], [3.188, 1.841, -2.917], [-1.594, 4.602, -2.917], [0.0, 1.841, -2.917], [0.0, 0.0, -2.277], [4.783, 2.761, -2.277], [0.0, 5.522, -2.277], [1.594, 2.761, -2.277], [0.0, 0.0, -0.32], [4.783, 2.761, -0.32], [0.0, 5.522, -0.32], [1.594, 2.761, -0.32], [1.594, 4.602, 0.32], [3.188, 1.841, 0.32], [-1.594, 4.602, 0.32], [0.0, 1.841, 0.32], [1.594, 4.602, 2.277], [3.188, 1.841, 2.277], [-1.594, 4.602, 2.277], [0.0, 1.841, 2.277], [0.0, 0.0, 2.917], [4.783, 2.761, 2.917], [0.0, 5.522, 2.917], [1.594, 2.761, 2.917], [0.024, 0.005, 4.856], [4.799, 2.782, 4.854], [-0.031, 5.505, 4.904], [1.562, 2.743, 4.887], [1.583, 4.592, 5.54], [3.174, 1.838, 5.538], [-1.613, 4.592, 5.571], [-0.029, 1.826, 5.514], [4.133, 2.38, 7.662], [2.535, 5.154, 7.662], [-1.935, 4.406, 7.712], [-0.347, 1.644, 7.584], [1.108, 2.483, 8.464], [2.739, 1.668, 9.066], [-0.538, 5.212, 8.849], [1.224, 4.306, 9.067], [-2.884, 3.862, 10.403], [-0.963, 4.961, 10.819], [0.705, 4.123, 11.118], [2.293, 1.303, 11.112], [0.614, 2.218, 11.476], [-1.018, 1.294, 11.596], [2.158, 4.991, 12.029], [3.736, 2.126, 12.05], [-2.591, 3.941, 13.721], [3.959, 0.332, 13.949], [0.82, 2.149, 14.009], [1.823, 0.27, 15.133], [-1.32, 2.081, 15.259], [1.832, 3.912, 15.299], [-0.347, 3.962, 16.315], [-0.265, 0.234, 16.349], [2.927, 2.108, 16.38], [-1.427, 2.049, 20.31], [1.767, 3.889, 20.312], [1.764, 0.207, 20.31], [-0.363, 3.887, 21.552], [-0.364, 0.206, 21.553], [2.825, 2.047, 21.554], [3.892, 0.207, 22.755], [0.703, 2.049, 22.754], [-2.485, 3.889, 22.755]]}, "structure_relaxed_in_r2scan": {"lattice_angstrom": [[6.377, 0.0, 0.0], [-3.188, 5.523, 0.0], [1.754, 0.061, 42.146]], "species": ["Ca", "Ca", "Ca", "N", "N", "N", "Ca", "Ca", "Ca", "N", "N", "N", "N", "Ga", "Ga", "Ga", "Ga", "N", "N", "N", "N", "Ga", "Ga", "Ga", "Ga", "N", "N", "N", "N", "Ga", "Ga", "Ga", "Ga", "N", "N", "N", "N", "Ga", "Ga", "Ga", "Ga", "N", "N", "N", "N", "Ga", "Ga", "Ga", "Ga", "N", "N", "N", "N", "Ga", "Ga", "Ga", "Ga", "N", "N", "N", "N", "Ga", "Ga", "Ga", "Ga", "Ga", "Ga", "N", "N", "Ga", "N", "Ga", "N", "Ca", "N", "Ga", "Ga", "N", "Ga", "N", "N", "Ca", "Ca", "Ca", "N", "N", "N", "Ca", "Ca", "Ca", "Ca", "Ca", "Ca", "N", "N", "N", "Ca", "Ca", "Ca"], "cartesian_positions_angstrom": [[1.09, 1.968, -15.226], [-2.075, 3.751, -15.222], [4.243, 0.068, -15.217], [2.133, 0.107, -14.21], [-1.036, 1.915, -14.207], [2.173, 3.783, -14.195], [0.029, 0.096, -12.905], [3.208, 1.928, -12.735], [0.02, 3.743, -12.572], [1.599, 2.749, -10.786], [4.773, 2.777, -10.781], [3.209, 0.015, -10.777], [0.005, 0.007, -10.613], [-0.011, 1.851, -10.076], [-1.593, 4.619, -10.074], [1.603, 4.604, -10.075], [3.186, 1.845, -10.003], [-0.0, 1.854, -8.094], [1.592, 4.597, -8.093], [-1.581, 4.603, -8.092], [3.192, 1.844, -8.068], [0.005, 0.002, -7.492], [0.008, 5.514, -7.461], [-1.582, 2.77, -7.46], [1.59, 2.766, -7.46], [-0.001, 0.003, -5.517], [4.781, 2.765, -5.501], [0.0, 5.526, -5.501], [1.593, 2.763, -5.501], [1.596, 4.606, -4.877], [3.187, 1.844, -4.875], [-1.598, 4.607, -4.877], [-0.002, 1.841, -4.877], [1.594, 4.602, -2.917], [3.188, 1.841, -2.917], [-1.594, 4.602, -2.917], [0.0, 1.841, -2.917], [0.0, 0.0, -2.277], [4.783, 2.761, -2.277], [0.0, 5.522, -2.277], [1.594, 2.761, -2.277], [0.0, 0.0, -0.32], [4.783, 2.761, -0.32], [0.0, 5.522, -0.32], [1.594, 2.761, -0.32], [1.594, 4.602, 0.32], [3.188, 1.841, 0.32], [-1.594, 4.602, 0.32], [0.0, 1.841, 0.32], [1.594, 4.602, 2.277], [3.188, 1.841, 2.277], [-1.594, 4.602, 2.277], [0.0, 1.841, 2.277], [0.0, 0.0, 2.917], [4.783, 2.761, 2.917], [0.0, 5.522, 2.917], [1.594, 2.761, 2.917], [0.017, 0.003, 4.859], [4.791, 2.779, 4.858], [-0.033, 5.508, 4.906], [1.559, 2.745, 4.899], [1.577, 4.595, 5.543], [3.17, 1.836, 5.545], [-1.62, 4.59, 5.554], [-0.038, 1.823, 5.512], [4.127, 2.37, 7.679], [2.524, 5.156, 7.681], [-1.957, 4.393, 7.748], [-0.355, 1.639, 7.612], [1.113, 2.486, 8.463], [2.736, 1.664, 9.091], [-0.538, 5.209, 8.86], [1.226, 4.306, 9.09], [-2.883, 3.862, 10.37], [-0.969, 4.955, 10.868], [0.713, 4.129, 11.106], [2.299, 1.306, 11.096], [0.619, 2.221, 11.464], [-1.013, 1.298, 11.554], [2.174, 5.0, 12.025], [3.744, 2.134, 12.04], [-2.584, 3.974, 13.632], [3.957, 0.344, 13.894], [0.827, 2.151, 13.957], [1.828, 0.282, 15.113], [-1.309, 2.073, 15.249], [1.824, 3.917, 15.267], [-0.347, 3.968, 16.255], [-0.26, 0.23, 16.287], [2.936, 2.12, 16.311], [-1.428, 2.048, 20.368], [1.778, 3.881, 20.364], [1.772, 0.197, 20.371], [-0.352, 3.882, 21.583], [-0.359, 0.203, 21.58], [2.833, 2.046, 21.597], [3.901, 0.203, 22.818], [0.708, 2.049, 22.817], [-2.481, 3.887, 22.82]]}}], "notes_on_the_results": {"notes": ["in its cell the two crystals have mixed, so the interface isn't abrupt: the barrier there is that of the mixed layer found, and not of the contact's own crystal and face, and the interface energy includes the heat of that reaction, as far as this thin cell and short search let it go", "the search could add or remove atoms at the chemical potentials given, as if from a reservoir, and the interface energy includes what that gained; had the two crystals been their only source, with pure elements left over, the same cells would give 1.20 J/m², or less if those elements reacted in turn"]}, "run_times": ["structure search with the learned potential PET-MAD (99 atoms): 386 s on 16 vCPUs (AMD EPYC).", "r²SCAN relaxation in our DFT code (99 atoms): 89 s on 16 vCPUs (Intel Xeon).", "r²SCAN single point in our DFT code (99 atoms): 780 s on 16 vCPUs (Intel Xeon)."]}